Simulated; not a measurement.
{"formula": "CaLaCrTiO6", "space_group": "Pc", "property": "effective masses", "method": {"name": "r²SCAN+U without spin–orbit coupling or phonons, as the bare bands' conductivity masses, averaged over each edge's carriers at 300 K", "program": "The DFT code and BoltzTraP2 26.3.1"}, "notes": ["A carrier's mass is the harmonic mean over directions.", "The distance to the next band is the least at one k-point, among the states within 0.1 eV of the edge.", "The moments are held in their order, which a real crystal may have lost at 300 K. Another order, even of nearly the same energy, can halve or double a heavy mass.", "Values are capped at 50 mₑ. A heavier mass is only rough, and the interpolation's noise can make it far too light.", "These masses can depend strongly on the U, and with the same U two codes differed by a quarter in one of our tests. Real carriers in such a crystal may hop as small polarons, which are left out.", "Coordinates of k are in the reciprocal axes of the conventional cell.", "The remaining notes are on the crystal's structure and ground state.", "In our tests on oxides, the gap in r²SCAN with a U missed measured ones by 0.5 eV on average, and was about as often too wide as too narrow.", "r²SCAN+U can choose the wrong magnetic order, or give one to a crystal that really has none."], "caution": "Some of these results are doubtful; see the notes after them.", "structure": {"cell": {"a": 5.449, "b": 5.483, "c": 9.446, "beta": 125.23}, "sites": [["Ca", "2a", 0, 0.2113, 0], ["La", "2a", 0.4877, 0.2764, 0.5009], ["Cr", "2a", 0.7414, 0.2509, 0.2499], ["Ti", "2a", 0.2432, 0.25, 0.7515], ["O", "2a", 0.0602, 0.0304, 0.2857], ["O", "2a", 0.4128, 0.4658, 0.2102], ["O", "2a", 0.4869, 0.0322, 0.7157], ["O", "2a", 0.5663, 0.2625, 0.9985], ["O", "2a", 0.9279, 0.2328, 0.502], ["O", "2a", 0.9963, 0.4611, 0.7896]], "relaxed_in": "r²SCAN+U (U = 1 eV on Cr and 1.4 eV on Ti)", "starting_structure": "a calculated one from the Materials Project"}, "values": {"electron_mass_mₑ": 1.3, "electron_masses_by_direction_mₑ": {"along b": 0.78, "along a": 1.0, "normal to the ab plane": 15}, "electron_density_of_states_mass_mₑ": 2.0, "effective_density_of_conduction_states_at_300_K_per_cm3": 7.3e+19, "conduction_bottom_at": "Γ", "distance_to_the_next_conduction_band_of_its_spin_eV": 0.05, "hole_mass_mₑ": 4.2, "hole_masses_by_direction_mₑ": {"along b": 2.7, "along a": 2.9, "normal to the ab plane": "over 50"}, "hole_density_of_states_mass_mₑ": 6.3, "effective_density_of_valence_states_at_300_K_per_cm3": 4e+20, "valence_top_at": "zone-boundary point k = (0.5, 0.5, 0)", "distance_to_the_next_valence_band_of_its_spin_eV": 0.16}, "ground_state": {"method": "r²SCAN+U", "program": "dft", "energy_above_hull_meV_per_atom": 2, "magnetic_order": "antiferromagnetic"}, "notes_on_the_results": {"notes": ["Holes, whose edge lies at the zone-boundary point k = (0.5, 0.5, 0): 2.66 mₑ along b, 2.92 along a and 470 normal to the ab plane, with a harmonic mean of 4.16. Their density-of-states mass, with all bands and valleys, is 6.31 mₑ. At the edge's own wavevector, the next band of its spin lies 0.27 eV lower. Among the states within 0.1 eV of the edge, that vertical distance falls to about 0.16 eV."], "on_the_method": {"known_error": "We have no test on magnets or on bands as narrow as its holes', whose masses depend strongly on the functional and the U, and whose real carriers often hop as small polarons."}}, "run_times": {"this_property": ["r²SCAN+U single point with band energies, 5 runs (20 atoms, 200 k-points, spin-polarised): from 84 s (bands at 110 k-points) to 2.2 min (bands at 320 k-points) on 16 vCPUs (AMD EPYC), summing to 8.6 min.", "BoltzTraP2, band interpolation and Boltzmann transport (20 atoms, 14 bands, 638 irreducible k-points): 11 s on 4 vCPUs (Intel Xeon).", "Together these used 2.3 vCPU-hours."]}}